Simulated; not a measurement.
{"formula": "CaGa2Sb2O7", "space_group": "R32", "property": "spin–orbit splittings at the band edges", "method": {"name": "r²SCAN with spin–orbit coupling", "program": "dft", "known_error": "In our tests on 11 semiconductors with no atom heavier than tellurium, r²SCAN's split-off energies were typically 5% under the measured ones (in Carrier and Wei, arXiv:cond-mat/0403409), while its gaps are usually too narrow, and its spin splittings have had only one test against measurement (Sakano et al., arXiv:1205.3005)."}, "notes": ["The bands, and so the gap, were made self-consistent with spin–orbit coupling, with no atom moved.", "Coordinates of k are in the reciprocal axes of the conventional cell.", "The remaining notes are on the crystal's structure and ground state.", "The gap in r²SCAN is typically 20 to 30% too narrow, by our tests."], "structure": {"cell": {"a": 5.334, "c": 23.166}, "sites": [["Ca", "3a", 0, 0, 0], ["Ga", "6c", 0, 0, 0.4221], ["Sb", "6c", 0, 0, 0.2237], ["O", "3b", 0, 0, 0.5], ["O", "18f", 0.0115, 0.6446, 0.9361]], "relaxed_in": "r²SCAN", "starting_structure": "a calculated one, made by putting other elements into a structure from the Materials Project or the Crystallography Open Database and relaxing it with the learned potential PET-OMat"}, "values": {"r²SCAN_gap_without_the_coupling_eV": 3.56, "r²SCAN_gap_with_the_coupling_eV": 3.55, "valence_top_at": "Γ", "conduction_bottom_at": "near k = (0.33, 0.34, 0.22)", "valence_spin_splitting_meV": 0, "valence_spin_splitting_coefficient_α_eV_Å": "under 0.05", "conduction_spin_splitting_meV": 4}, "ground_state": {"method": "r²SCAN", "program": "dft", "energy_above_hull_meV_per_atom": 56, "magnetic_order": "none"}, "notes_on_the_results": {"notes": ["Without the coupling, neither edge is a threefold level that lies clear of the other bands, so no split-off energy is given.", "Spins at the valence edge: the band's two branches lie within 1 meV of each other. Near Γ they have no splitting that is linear in k, or one with a coefficient under 0.05 eV Å.", "Spins at the conduction edge: the band's two branches lie 4.3 meV apart. The edge is a valley away from the k-points at which time reversal makes them meet, so it has no linear coefficient."]}, "run_times": {"this_property": ["r²SCAN+SOC single point with band energies (12 atoms, 49 k-points, with a search for the band edges over many further k-points): 22 s on 16 vCPUs (AMD EPYC)."]}}